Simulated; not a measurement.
{"formula": "Rb2Pb(SeO3)2", "space_group": "R-3m", "property": "spin–orbit splittings at the band edges", "method": {"name": "r²SCAN with spin–orbit coupling", "program": "dft", "known_error": "In our tests on 11 semiconductors with no atom heavier than tellurium, r²SCAN's split-off energies were typically 5% under the measured ones (in Carrier and Wei, arXiv:cond-mat/0403409), while its gaps are usually too narrow, and its spin splittings have had only one test against measurement (Sakano et al., arXiv:1205.3005)."}, "notes": ["The bands, and so the gap, were made self-consistent with spin–orbit coupling, with no atom moved.", "The crystal has an inversion, which with time reversal keeps every level twofold, so no band's spins are split.", "Coordinates of k are in the reciprocal axes of the conventional cell.", "The remaining notes are on the crystal's structure and ground state.", "The gap in r²SCAN is typically 20 to 30% too narrow, by our tests.", "With spin–orbit coupling a gap in r²SCAN is usually too narrow, so it needn't be nearer the real one than the gap without."], "structure": {"cell": {"a": 5.963, "c": 20.373}, "sites": [["Rb", "6c", 0, 0, 0.198], ["Pb", "3a", 0, 0, 0], ["Se", "6c", 0, 0, 0.3828], ["O", "18h", 0.1496, 0.8504, 0.5826]], "relaxed_in": "r²SCAN", "starting_structure": "a calculated one, made by putting other elements into a structure from the Materials Project or the Crystallography Open Database and relaxing it with the learned potential PET-OMat"}, "values": {"r²SCAN_gap_without_the_coupling_eV": 3.58, "r²SCAN_gap_with_the_coupling_eV": 3.24, "valence_top_at": "near k = (0.29, 0.38, 0.79)", "conduction_bottom_at": "zone-boundary point k = (0, 0, 1.5)", "valence_spin_splitting_meV": 0, "valence_spin_splitting_coefficient_α_eV_Å": 0, "conduction_spin_splitting_meV": 0, "conduction_spin_splitting_coefficient_α_eV_Å": 0}, "ground_state": {"method": "r²SCAN", "program": "dft", "energy_above_hull_meV_per_atom": 0, "magnetic_order": "none"}, "notes_on_the_results": {"notes": ["Without the coupling, neither edge is a threefold level that lies clear of the other bands, so no split-off energy is given."]}, "run_times": {"this_property": ["r²SCAN+SOC single point with band energies (11 atoms, 4×4×4 k-mesh, with a search for the band edges over many further k-points): 6 s on 16 vCPUs (AMD EPYC)."]}}